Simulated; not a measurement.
{"title": "The binding of F–O pairs in Ir", "host": {"structure": "face-centred cubic", "space_group": "Fm-3m (225)", "sites_in_the_supercell": 108, "its_shortest_side_Å": 11.6}, "method": "Plane-wave PAW DFT in VASP 6.6.1, at 0 K and with no zero-point energy, in one periodic supercell of the ideal crystal. The learned potential PET-MAD proposed starts, and r²SCAN relaxed them. PBEsol and RPBE are single points on those structures, scaled to each one's own volume, and might themselves prefer others. All three share r²SCAN's corrections for a denser k-mesh and for elastic images. Relaxations were at a fixed lattice, at 420 eV on a 2×2×2 shifted mesh. The pairs' began shaken, and any symmetry that they nearly ended with was then made exact. The guests' values are from final single points at 500 eV, on a 4×4×4 shifted mesh, with Gaussian smearing of 0.2 eV extrapolated to none. The denser mesh is 6×6×6 shifted, with r²SCAN's density held, so VASP warns of its stress and forces, which aren't used. The potential relaxed 68 placings of the pair, and r²SCAN 6 of those: the nearest few, and the potential's lowest. So a lower form, or a bound one further apart, can have been missed. Sites are compared without the correction for images, with a replaced atom going to the bulk. No run with a guest had spin.", "definitions": "A binding energy is the total energy of the two lone guests' cells, less that of the pair's cell and the perfect one, so it's positive where they attract. It's corrected for each cell's elastic energy with its periodic images, by point dipoles in an anisotropic continuum, from r²SCAN's stresses and stiffness in all three methods. Each guest is on the site that r²SCAN found lowest for it alone, of those listed as tried, and may shift in a pair. Only the lowest place of each sort is given, and another, such as a second kind of void, can lie within 0.03 eV. The host lacks only the atoms that the guests replace. No further vacancy, antisite or third guest takes part, and nothing precipitates, though any of those may lie far lower. Spins are collinear, with no spin–orbit coupling. A relaxation volume is that by which the free crystal would swell, and a moment is that in the atom's own sphere. A guest's neighbours are the host's atoms up to 0.35 Å beyond its nearest. A lone guest's offset of under 0.1 Å from its site may only be left from a shaken start.", "lab_check": "Pairs of two substitutional guests narrowly missed one of our marks against measurements. For five first-neighbour pairs of In in Cu and Ag, measured by perturbed angular correlation (tabulated by Baumvol et al., Phys. Rev. B 22, 5115), r²SCAN's mean error is 0.032 eV, or 29% of their mean binding, where the mark was 30%. But its mean error in their differences is 78% of the mean difference, where the mark was 70%. The sign is right in those five, and in five of six others of In in Ag (measured by Sternik and Królas). The sixth, In–Mn, attracts in the lab, while r²SCAN finds next to no binding. No other host, and no non-metal guest, was checked.", "known_errors": "The cell's size is probably the largest error. Going from 108 to 256 atoms moved r²SCAN's binding energy of the closest pair by 0.004 eV (2%) for Al–Al in Cu and 0.005 (10%) for Cu–Cu in Al, but by 0.08 (48%) for Ti–O in Al, whose greatest fell by 0.06 (60%). So one of under about 0.1 eV may be the cell's, even where the methods agree. Relaxing at the coarser settings can leave 0.02 eV, which is 20% of a weak binding of 0.1 eV. In five cases, denser meshes moved r²SCAN's by up to 0.024 eV (at most 14% of a case's largest), and the other two methods', with the shared correction, by up to 0.04 (at most 42%). In two, a higher cutoff with harder datasets moved them by up to 0.008 eV (5%). Those tests moved a lone guest's relaxation volume by up to 1.3 Å³ (20%). A harder search with the same potential, from another seed, found no lower pair in 6 of 6 cases. All these tests were in Al or Cu, but for one of the self-consistent mesh in Mo. Halving the smearing moves a binding energy by 0.005 eV on average (5% of a weak one), and by up to 0.025. No second code has repeated these values.", "host's_volume_per_atom_Å³": {"r²SCAN": 14.3, "PBEsol": 14.09, "RPBE": 14.69}, "lone_guests_in_r²SCAN": {"F": {"site": "off-centre in a vacancy of Ir", "other_sites_tried_eV_above_it": {"between the sites": 2.32}, "neighbours_Å": "3 Ir at 2.28", "off_its_site_Å": 0.66, "Bader_charge": -0.65, "relaxation_volume_Å³": -1.3, "principal_elastic_dipoles_eV": [-6.5, -1.2, -1.2]}, "O": {"site": "off-centre in a vacancy of Ir", "other_sites_tried_eV_above_it": {"between the sites": 0.35}, "neighbours_Å": "3 Ir at 2.00", "off_its_site_Å": 1.11, "Bader_charge": -0.79, "relaxation_volume_Å³": -0.1, "principal_elastic_dipoles_eV": [-4.1, 1.8, 1.8]}}, "pairs": [{"distance_Å": 2.22, "binding_energy_eV": {"r²SCAN": 0.573, "PBEsol": 0.623, "RPBE": 0.62}, "of_which_the_corrections_eV": {"for_images": 0.0, "to_the_densest_mesh": 0.023}, "r²SCAN": {"their_sites'_distance_Å": 2.72, "shared_neighbours": 0, "change_in_relaxation_volume_Å³": 0.0, "host's_largest_move_Å": 0.09, "F": {"neighbours_Å": "1 Ir at 2.18, 1 Ir at 2.19, 1 Ir at 2.41", "off_its_site_Å": 0.75, "Bader_charge": -0.62}, "O": {"neighbours_Å": "1 Ir at 1.92, 1 Ir at 1.94", "off_its_site_Å": 1.2, "Bader_charge": -0.72}}}, {"distance_Å": 2.28, "binding_energy_eV": {"r²SCAN": 1.489, "PBEsol": 1.365, "RPBE": 1.38}, "of_which_the_corrections_eV": {"for_images": -0.001, "to_the_densest_mesh": 0.017}, "r²SCAN": {"their_sites'_distance_Å": 2.72, "shared_neighbours": 0, "change_in_relaxation_volume_Å³": 1.2, "host's_largest_move_Å": 0.14, "F": {"neighbours_Å": "1 Ir at 2.05, 1 Ir at 2.08", "off_its_site_Å": 1.19, "Bader_charge": -0.6}, "O": {"neighbours_Å": "2 Ir at 1.99, 1 Ir at 2.00", "off_its_site_Å": 1.18, "Bader_charge": -0.78}}}, {"distance_Å": 2.36, "binding_energy_eV": {"r²SCAN": 0.555, "PBEsol": 0.616, "RPBE": 0.613}, "of_which_the_corrections_eV": {"for_images": 0.001, "to_the_densest_mesh": 0.025}, "r²SCAN": {"their_sites'_distance_Å": 2.72, "shared_neighbours": 0, "change_in_relaxation_volume_Å³": -0.3, "host's_largest_move_Å": 0.08, "F": {"neighbours_Å": "2 Ir at 2.22, 1 Ir at 2.34", "off_its_site_Å": 0.7, "Bader_charge": -0.63}, "O": {"neighbours_Å": "2 Ir at 1.94", "off_its_site_Å": 1.31, "Bader_charge": -0.73}}}, {"distance_Å": 2.56, "binding_energy_eV": {"r²SCAN": 1.393, "PBEsol": 1.316, "RPBE": 1.323}, "of_which_the_corrections_eV": {"for_images": 0.003, "to_the_densest_mesh": 0.018}, "r²SCAN": {"their_sites'_distance_Å": 2.72, "shared_neighbours": 0, "change_in_relaxation_volume_Å³": 0.6, "host's_largest_move_Å": 0.12, "F": {"neighbours_Å": "2 Ir at 2.11", "off_its_site_Å": 1.36, "Bader_charge": -0.62}, "O": {"neighbours_Å": "2 Ir at 2.00, 1 Ir at 2.01", "off_its_site_Å": 1.12, "Bader_charge": -0.78}}}, {"distance_Å": 2.69, "binding_energy_eV": {"r²SCAN": 0.231, "PBEsol": 0.139, "RPBE": 0.187}, "of_which_the_corrections_eV": {"for_images": 0.0, "to_the_densest_mesh": 0.016}, "r²SCAN": {"their_sites'_distance_Å": 3.85, "shared_neighbours": 2, "change_in_relaxation_volume_Å³": 1.2, "host's_largest_move_Å": 0.19, "F": {"neighbours_Å": "2 Ir at 2.23, 1 Ir at 2.28", "off_its_site_Å": 0.74, "Bader_charge": -0.65}, "O": {"neighbours_Å": "2 Ir at 1.99, 1 Ir at 2.01", "off_its_site_Å": 1.19, "Bader_charge": -0.81}}}, {"distance_Å": 4.32, "binding_energy_eV": {"r²SCAN": 0.144, "PBEsol": 0.124, "RPBE": 0.135}, "of_which_the_corrections_eV": {"for_images": -0.001, "to_the_densest_mesh": 0.012}, "r²SCAN": {"their_sites'_distance_Å": 4.72, "shared_neighbours": 0, "change_in_relaxation_volume_Å³": 0.0, "host's_largest_move_Å": 0.15, "F": {"neighbours_Å": "2 Ir at 2.29, 1 Ir at 2.43", "off_its_site_Å": 0.57, "Bader_charge": -0.65}, "O": {"neighbours_Å": "3 Ir at 2.00", "off_its_site_Å": 1.16, "Bader_charge": -0.8}}}], "greatest_binding_energy_of_these_eV": {"r²SCAN": 1.489, "PBEsol": 1.365, "RPBE": 1.38}, "the_methods'_agreement": {"r²SCAN's_lowest_form_within_0.15_Å_of_the_closest": "attracts in r²SCAN, PBEsol and RPBE", "each_method's_lowest_form": "attracts in r²SCAN, PBEsol and RPBE", "methods_that_prefer_another_form_than_r²SCAN's_by_over_0.02_eV": "none"}, "pairing_constant": {"about": "The number of pairs over the product of the lone guests' numbers, all three counted per host atom, in a dilute solution at equilibrium. It's summed over the listed forms that bind, each by its number of orientations, and has no vibrational or magnetic entropy, so it's good only to an order of magnitude at best. It's less sure where a lone guest rattles on its site, as F does in Cu, whose 24 orientations could as well count as one. The guests may not move fast enough to reach it.", "log10_at_100_°C": {"r²SCAN": 20.0, "PBEsol": 18.4, "RPBE": 18.5}, "log10_at_400_°C": {"r²SCAN": 11.1, "PBEsol": 10.2, "RPBE": 10.3}}, "atoms_near_r²SCAN's_lowest_pair_Å": "F 0.00 0.00 0.00; O -0.48 -1.85 1.24; Ir 0.82 -1.08 2.53; Ir -1.27 -3.15 2.52; Ir 0.81 -3.16 0.46; Ir -1.25 0.83 -1.40; Ir 0.86 -1.25 -1.43; Ir -1.19 0.78 2.50; Ir -1.17 2.67 0.56; Ir -3.11 -1.17 2.47; Ir -3.11 -3.11 0.54; Ir -1.18 -3.11 -1.39; Ir 2.71 -1.18 0.55; Ir 0.76 2.67 -1.36; Ir 2.69 0.75 -1.37; Ir -3.07 0.73 0.57; Ir -1.18 -1.17 4.39; Ir -1.18 -5.03 0.54", "doubts": ["Each guest replaces an atom of its own. The two weren't tried in place of a single atom, which may be lower.", "Some of these results are doubtful; see the notes after them."], "notes_on_the_results": {"doubts": ["Alone, F and O are each in effect an interstitial bound to a vacancy, so part of a binding may be to the vacancy.", "r²SCAN's binding energy is still +0.14 eV in the farthest form, so further shells, and the guests' periodic images, may matter too."]}, "run_times": ["a reference's energy against its size, by r²SCAN in VASP (1 atoms): 72 s on 32 vCPUs (AMD EPYC).", "a reference's energy against its size, by PBEsol in VASP (1 atoms): 39 s on 32 vCPUs (AMD EPYC).", "a reference's energy against its size, by RPBE in VASP (1 atoms): 39 s on 32 vCPUs (AMD EPYC).", "a relaxation by r²SCAN at the quick settings, in VASP, 16 runs (108 to 109 atoms): 676 to 7,182 s each on 32 vCPUs (AMD EPYC, Intel Xeon).", "the strained host, for its stiffness, by r²SCAN in VASP, 6 runs (1 atoms): 313 to 358 s each on 32 vCPUs (AMD EPYC, Intel Xeon).", "tests of the perfect cell for a distortion and a moment, by r²SCAN in VASP (108 atoms): 4,508 s on 32 vCPUs (AMD EPYC).", "a single point by r²SCAN at the final settings, and on a denser mesh with its density held, in VASP, 11 runs (108 to 109 atoms): 1,822 to 21,150 s each on 32 vCPUs (AMD EPYC, Intel Xeon).", "a search with the learned potential PET-MAD, 9 runs: 44 to 291 s each on 8 vCPUs (AMD EPYC, Intel Xeon).", "a single point by PBEsol at the final settings, in VASP, 9 runs (108 atoms): 328 to 4,405 s each on 32 vCPUs (AMD EPYC, Intel Xeon).", "a single point by RPBE at the final settings, in VASP, 9 runs (108 atoms): 547 to 7,843 s each on 32 vCPUs (AMD EPYC, Intel Xeon)."]}